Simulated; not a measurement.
{"material": "amorphous In₀.₈La₀.₂O₁.₅ on monolayer MoTe₂", "family": "amorphous insulators on monolayer channels", "design": {"channel": "MoTe2", "host": "In", "guest": "La", "share": 0.2, "nitrogen": 0}, "what": "one periodic stack of amorphous In₀.₈La₀.₂O₁.₅ and monolayer MoTe₂, with two interfaces", "formula": "In48La12Mo12H8O94Te24", "method": "A stack is periodic, with one perfect trigonal prismatic sheet of 12 formula units between the two faces of a film of the insulator. The film was melted and quenched alone by the learned potential PET-MAD, with every mass set to 25 u, and four hydrogens on each face, which extra anions balance (two H₂O in an oxide). Restraints kept it within 21 Å, the anions apart, and each hydrogen on an anion near its face. That potential, with D3's dispersion, laid the sheet on the film and set the stack's height. Then r²SCAN+rVV10 relaxed its atoms for up to about eight steps at Γ, and r²SCAN at one other k-point lined up the sheet and the film's middle by the potentials at their atoms. The insulator's edges are medians over 6 cells of the glass alone, which PET-MAD quenched and r²SCAN relaxed. They are from PBE0 with 1/ε∞ of exact exchange, in one snapshot of PET-MAD's zero-point and 300 K vibrations. The sheet is cut from the 2H crystal, as r²SCAN+rVV10 relaxes that. Its edges are the free sheet's in HSE06, each moved as spin–orbit coupling moves r²SCAN's. The code is our DFT code, but for the crystal, the spin–orbit shifts and the glass's ε∞, which are VASP's.", "check_against_measurements": {"summary": "This method failed its check, against 20 barriers for holes by photoemission on MoS₂ and WS₂ of one or more layers. A change of insulator was 1.31 eV off (root mean square), where 0.5 was allowed and predicting no change gives 1.28. The values were 1.0 eV off, and the worst, one each of TiO₂ and ZnO, 2.5 eV. Three changes of channel on silica were 0.95 eV off, against 0.57. Six conduction edges by internal photoemission were from 0.4 eV too low to 1.4 eV too high. These figures are from before hydrogen was tethered to the anions in the melt. The channel's gap, which the barrier for electrons subtracts, is unchecked, as are the density, the permittivity and the bonds.", "properties": {}}, "caveats": ["The barriers rest on the dipoles of the film's faces, which the potential and the assumed amount of hydrogen set, and the standard errors leave that out. The potential feels no long-range field, and nothing keeps a film unpolarised. So a stack's barriers are for the film's middle, between faces whose own can differ by 2 eV. An insulator that is grown on a sheet may meet it quite differently, and its screening of the sheet's gap isn't included.", "A stack has a gap if r²SCAN gives it over 0.3 eV at its one k-point. The others are averaged in, and the mean is unsound if they are the majority.", "By our own rule, a cell is partly crystallised if its cations' strongest Bragg peak is over half a perfect crystal's. Glassy ones have 0.15 to 0.4 of it, and some lie between.", "The hybrid's gaps of these glasses can miss those of real films by about 2 eV either way. Silica's is 9.9 eV against a measured 8.9 (Afanas'ev and Stesmans, 2000).", "The quick quench leaves defects in some films, such as molecules of water, or silicon with under four anions."], "this_stack": {"electron_barrier_ev": 0.381, "hole_barrier_ev": 1.425, "r2scan_gap_at_one_k_point_ev": 1.486}, "mean_of_all_stacks": {"electron_barrier_ev": 0.03, "hole_barrier_ev": 1.776, "percent_with_a_gap": 100.0}, "partly_crystallised": false, "strongest_bragg_peak_of_the_cations": 0.265, "closest_pair_across_without_hydrogen": {"atoms": "Te–O", "angstrom": 3.04}, "hydrogens_on_no_anion": 0, "oxygens_with_two_or_more_hydrogens": 0, "quench_ps": 15.9, "structure_from_learned_potential": {"lattice_angstrom": [[12.271, 0.0, 0.0], [-6.135, 10.627, 0.0], [0.0, 0.0, 25.853]], "sites_fractional": [["Mo", 0.186, 0.7036, 0.0688], ["Te", 0.8533, 0.3705, 0.9997], ["Te", 0.852, 0.3703, 0.139], ["Mo", 0.3532, 0.0373, 0.0685], ["Te", 0.0189, 0.7017, 0.9986], ["Te", 0.0196, 0.7047, 0.1386], ["Mo", 0.1879, 0.2037, 0.0699], ["Te", 0.8528, 0.87, 0.0002], ["Te", 0.8542, 0.8694, 0.1376], ["Mo", 0.3522, 0.5379, 0.0692], ["Te", 0.0229, 0.206, 0.0014], ["Te", 0.0208, 0.2048, 0.139], ["Mo", 0.5203, 0.8708, 0.0698], ["Te", 0.1857, 0.5368, 0.9991], ["Te", 0.1873, 0.5389, 0.1389], ["Mo", 0.5206, 0.3708, 0.069], ["Te", 0.187, 0.0381, 0.999], ["Te", 0.1849, 0.033, 0.1375], ["Mo", 0.6864, 0.7024, 0.0697], ["Te", 0.353, 0.3702, 0.9996], ["Te", 0.3556, 0.3743, 0.138], ["Mo", 0.8543, 0.0379, 0.0698], ["Te", 0.5198, 0.7024, 0.0015], ["Te", 0.5205, 0.7043, 0.1393], ["Mo", 0.6857, 0.2047, 0.0692], ["Te", 0.3538, 0.8705, 0.9996], ["Te", 0.3525, 0.8707, 0.1384], ["Mo", 0.8531, 0.5371, 0.0695], ["Te", 0.52, 0.2044, 0.9991], ["Te", 0.5178, 0.2027, 0.1385], ["Mo", 0.0204, 0.8692, 0.0679], ["Te", 0.6873, 0.5367, 0.9999], ["Te", 0.6864, 0.5371, 0.1391], ["Mo", 0.0206, 0.3725, 0.0698], ["Te", 0.6876, 0.0378, 0.0006], ["Te", 0.6866, 0.0385, 0.1382], ["O", 0.4342, 0.1309, 0.8621], ["O", 0.4969, 0.4555, 0.8003], ["O", 0.5587, 0.5683, 0.4609], ["La", 0.453, 0.3412, 0.3046], ["O", 0.9182, 0.1709, 0.6609], ["In", 0.6887, 0.0666, 0.786], ["O", 0.2029, 0.8863, 0.5231], ["La", 0.7279, 0.5336, 0.3879], ["In", 0.6831, 0.1994, 0.3478], ["O", 0.489, 0.1656, 0.6925], ["In", 0.012, 0.0687, 0.6317], ["O", 0.3203, 0.392, 0.346], ["O", 0.1535, 0.1291, 0.5174], ["In", 0.6881, 0.3088, 0.6829], ["O", 0.9363, 0.7156, 0.3639], ["O", 0.7696, 0.8128, 0.8261], ["In", 0.0143, 0.2267, 0.8387], ["O", 0.3034, 0.6352, 0.3704], ["In", 0.7324, 0.6842, 0.5045], ["In", 0.5164, 0.8968, 0.3355], ["In", 0.6914, 0.9272, 0.5528], ["O", 0.4163, 0.3891, 0.5387], ["In", 0.938, 0.8898, 0.3668], ["In", 0.4171, 0.5678, 0.5119], ["In", 0.0744, 0.7821, 0.5787], ["In", 0.6396, 0.1749, 0.4716], ["O", 0.5025, 0.7559, 0.5392], ["O", 0.0161, 0.0419, 0.2304], ["O", 0.1354, 0.9936, 0.6354], ["In", 0.0181, 0.5634, 0.6651], ["O", 0.2038, 0.3907, 0.8606], ["O", 0.9425, 0.0922, 0.4461], ["In", 0.2243, 0.6318, 0.7511], ["O", 0.9213, 0.8115, 0.5495], ["La", 0.052, 0.7464, 0.4535], ["O", 0.6192, 0.2584, 0.2773], ["O", 0.1421, 0.4947, 0.6924], ["In", 0.7219, 0.0163, 0.6686], ["O", 0.6551, 0.3014, 0.6013], ["O", 0.2683, 0.6292, 0.4955], ["O", 0.9523, 0.4281, 0.6025], ["La", 0.4156, 0.8584, 0.4749], ["O", 0.294, 0.1995, 0.2396], ["In", 0.9931, 0.3009, 0.7238], ["O", 0.8797, 0.4073, 0.71], ["O", 0.141, 0.1601, 0.8304], ["O", 0.6444, 0.0049, 0.4909], ["O", 0.0101, 0.8781, 0.7729], ["In", 0.0609, 0.8547, 0.6967], ["In", 0.3562, 0.0475, 0.3859], ["O", 0.4329, 0.7436, 0.8912], ["O", 0.503, 0.741, 0.2957], ["O", 0.7772, 0.9076, 0.3579], ["O", 0.6681, 0.6589, 0.7373], ["In", 0.5411, 0.4559, 0.7226], ["La", 0.3991, 0.7258, 0.6231], ["O", 0.1994, 0.6775, 0.8286], ["O", 0.3776, 0.9364, 0.3199], ["O", 0.7073, 0.2376, 0.8254], ["O", 0.0195, 0.6182, 0.5284], ["O", 0.6119, 0.9747, 0.8545], ["In", 0.8925, 0.2365, 0.5828], ["La", 0.178, 0.2082, 0.4049], ["O", 0.7291, 0.9139, 0.2363], ["In", 0.9354, 0.2533, 0.4605], ["O", 0.3603, 0.5895, 0.7851], ["O", 0.4821, 0.0193, 0.7821], ["O", 0.6375, 0.3459, 0.481], ["O", 0.8617, 0.5876, 0.8198], ["In", 0.9813, 0.4341, 0.3515], ["In", 0.1564, 0.041, 0.2808], ["O", 0.2822, 0.5049, 0.5842], ["O", 0.8824, 0.0904, 0.8904], ["O", 0.3387, 0.1683, 0.4481], ["O", 0.6547, 0.3712, 0.7586], ["O", 0.9561, 0.7001, 0.6455], ["In", 0.6855, 0.7684, 0.2935], ["In", 0.0521, 0.7334, 0.8107], ["In", 0.291, 0.5814, 0.8615], ["O", 0.7615, 0.8611, 0.4891], ["O", 0.3888, 0.7801, 0.7172], ["O", 0.9044, 0.9115, 0.6842], ["O", 0.6737, 0.0508, 0.3059], ["O", 0.5387, 0.0999, 0.4014], ["O", 0.1748, 0.3131, 0.7342], ["O", 0.8732, 0.8278, 0.2832], ["In", 0.1262, 0.5359, 0.5564], ["O", 0.6628, 0.4775, 0.663], ["O", 0.0857, 0.6903, 0.7339], ["O", 0.8262, 0.6092, 0.4659], ["O", 0.1665, 0.25, 0.6213], ["In", 0.4141, 0.9653, 0.7076], ["O", 0.9005, 0.0563, 0.5664], ["In", 0.5201, 0.7128, 0.7406], ["La", 0.8799, 0.0907, 0.2915], ["O", 0.6704, 0.9037, 0.7401], ["In", 0.859, 0.9249, 0.7627], ["O", 0.7799, 0.5448, 0.2523], ["In", 0.5061, 0.2034, 0.7865], ["O", 0.0683, 0.5796, 0.4058], ["O", 0.0361, 0.9305, 0.4357], ["O", 0.8955, 0.2947, 0.29], ["In", 0.5253, 0.3788, 0.6001], ["La", 0.2002, 0.7452, 0.3335], ["O", 0.468, 0.0629, 0.5155], ["In", 0.8243, 0.4096, 0.264], ["O", 0.6965, 0.1445, 0.7129], ["In", 0.2681, 0.4172, 0.6659], ["O", 0.7926, 0.3968, 0.3532], ["O", 0.8167, 0.2784, 0.512], ["O", 0.6246, 0.6215, 0.8886], ["O", 0.6615, 0.8449, 0.6278], ["In", 0.2109, 0.3101, 0.5442], ["O", 0.401, 0.3454, 0.6673], ["O", 0.7789, 0.1707, 0.41], ["In", 0.7339, 0.9701, 0.4274], ["O", 0.0584, 0.3447, 0.397], ["O", 0.4486, 0.5906, 0.6764], ["O", 0.4508, 0.9385, 0.6319], ["O", 0.9816, 0.3656, 0.8], ["O", 0.8889, 0.1114, 0.7763], ["La", 0.6661, 0.8489, 0.8907], ["O", 0.3913, 0.1692, 0.5929], ["In", 0.5307, 0.1063, 0.5925], ["In", 0.9682, 0.9797, 0.5039], ["O", 0.0551, 0.3386, 0.5277], ["In", 0.2922, 0.3409, 0.799], ["O", 0.7006, 0.0903, 0.5967], ["In", 0.1979, 0.5169, 0.4301], ["O", 0.3396, 0.2046, 0.7664], ["La", 0.7509, 0.7031, 0.6433], ["O", 0.0444, 0.0765, 0.337], ["O", 0.1904, 0.897, 0.8448], ["In", 0.2967, 0.0804, 0.5226], ["In", 0.9404, 0.7011, 0.2798], ["La", 0.3884, 0.9027, 0.8583], ["In", 0.1908, 0.0362, 0.799], ["O", 0.292, 0.1378, 0.34], ["In", 0.4804, 0.3616, 0.4616], ["O", 0.0149, 0.567, 0.289], ["In", 0.3095, 0.1443, 0.6703], ["In", 0.6986, 0.6158, 0.8154], ["O", 0.1232, 0.8582, 0.2801], ["O", 0.6, 0.5884, 0.3287], ["La", 0.8057, 0.4632, 0.5391], ["O", 0.2478, 0.9746, 0.7223], ["O", 0.5305, 0.357, 0.3827], ["O", 0.6767, 0.5676, 0.5693], ["O", 0.2604, 0.8629, 0.4148], ["O", 0.5393, 0.8457, 0.4084], ["In", 0.4328, 0.587, 0.3493], ["O", 0.1766, 0.6861, 0.6139], ["In", 0.8398, 0.4164, 0.7902], ["O", 0.2775, 0.4078, 0.4643], ["H", 0.9535, 0.9529, 0.2362], ["H", 0.6557, 0.9233, 0.2367], ["H", 0.2492, 0.2221, 0.2155], ["H", 0.5866, 0.1854, 0.2551], ["H", 0.5505, 0.5421, 0.8947], ["H", 0.7044, 0.2197, 0.8618], ["H", 0.4172, 0.1817, 0.8853], ["H", 0.9366, 0.0822, 0.9152]]}, "structure_after_r2scan": {"lattice_angstrom": [[12.271, 0.0, 0.0], [-6.135, 10.627, 0.0], [0.0, 0.0, 25.853]], "sites_fractional": [["Mo", 0.1893, 0.7202, 0.0711], ["Te", 0.8586, 0.3912, 0.0036], ["Te", 0.8567, 0.3901, 0.1392], ["Mo", 0.3587, 0.0598, 0.0702], ["Te", 0.0246, 0.7222, 0.0008], ["Te", 0.0256, 0.7251, 0.1413], ["Mo", 0.1898, 0.221, 0.0716], ["Te", 0.8582, 0.8905, 0.0033], ["Te", 0.8602, 0.89, 0.1389], ["Mo", 0.3562, 0.5597, 0.0709], ["Te", 0.0268, 0.2257, 0.0017], ["Te", 0.0267, 0.2245, 0.1425], ["Mo", 0.529, 0.8918, 0.0719], ["Te", 0.1905, 0.5562, 0.0004], ["Te", 0.1924, 0.5581, 0.1423], ["Mo", 0.5292, 0.3921, 0.071], ["Te", 0.1927, 0.0586, 0.0001], ["Te", 0.1927, 0.0553, 0.1404], ["Mo", 0.6897, 0.7193, 0.0717], ["Te", 0.3584, 0.3905, 0.0023], ["Te", 0.3599, 0.3934, 0.139], ["Mo", 0.8598, 0.0614, 0.0718], ["Te", 0.5252, 0.7225, 0.0037], ["Te", 0.5247, 0.723, 0.1419], ["Mo", 0.6876, 0.2198, 0.071], ["Te", 0.3597, 0.8906, 0.0028], ["Te", 0.3584, 0.891, 0.14], ["Mo", 0.8573, 0.5609, 0.072], ["Te", 0.5259, 0.2251, 0.0005], ["Te", 0.5234, 0.2231, 0.1408], ["Mo", 0.0296, 0.8906, 0.0701], ["Te", 0.6932, 0.5576, 0.0009], ["Te", 0.6904, 0.5569, 0.1428], ["Mo", 0.0294, 0.3917, 0.0719], ["Te", 0.6931, 0.0571, 0.0013], ["Te", 0.6927, 0.0584, 0.1418], ["O", 0.4054, 0.1301, 0.8558], ["O", 0.4816, 0.4413, 0.7933], ["O", 0.5423, 0.5736, 0.4553], ["La", 0.4649, 0.3465, 0.3132], ["O", 0.9005, 0.1549, 0.6648], ["In", 0.6833, 0.0669, 0.7869], ["O", 0.1895, 0.8844, 0.5235], ["La", 0.7683, 0.5351, 0.3734], ["In", 0.6806, 0.1882, 0.3481], ["O", 0.4848, 0.163, 0.6939], ["In", 0.9998, 0.0614, 0.6359], ["O", 0.3711, 0.3968, 0.3773], ["O", 0.1559, 0.1255, 0.5148], ["In", 0.6831, 0.3126, 0.6834], ["O", 0.9788, 0.726, 0.3596], ["O", 0.7553, 0.8002, 0.8228], ["In", 0.0076, 0.2193, 0.8398], ["O", 0.3176, 0.6315, 0.3752], ["In", 0.7258, 0.6753, 0.4973], ["In", 0.5285, 0.8834, 0.3318], ["In", 0.6924, 0.928, 0.5502], ["O", 0.4044, 0.3878, 0.537], ["In", 0.9518, 0.884, 0.3633], ["In", 0.4073, 0.5609, 0.5149], ["In", 0.0657, 0.774, 0.5785], ["In", 0.618, 0.171, 0.4771], ["O", 0.4989, 0.754, 0.5388], ["O", 0.0231, 0.044, 0.232], ["O", 0.1326, 0.0029, 0.6412], ["In", 0.012, 0.5584, 0.6648], ["O", 0.1956, 0.3861, 0.8591], ["O", 0.9478, 0.0905, 0.4504], ["In", 0.2154, 0.6266, 0.7514], ["O", 0.9116, 0.8016, 0.552], ["La", 0.0576, 0.7413, 0.4526], ["O", 0.6249, 0.2576, 0.2784], ["O", 0.1315, 0.488, 0.6935], ["In", 0.6975, 0.0108, 0.6664], ["O", 0.6574, 0.2972, 0.6027], ["O", 0.2625, 0.6307, 0.4955], ["O", 0.9475, 0.4218, 0.6013], ["La", 0.4236, 0.8471, 0.4695], ["O", 0.2969, 0.228, 0.2473], ["In", 0.9775, 0.2907, 0.725], ["O", 0.8743, 0.4055, 0.7103], ["O", 0.1376, 0.1559, 0.8312], ["O", 0.6545, 0.0096, 0.4856], ["O", 0.0063, 0.8771, 0.7744], ["In", 0.0555, 0.8502, 0.6981], ["In", 0.3646, 0.0416, 0.3854], ["O", 0.4263, 0.7402, 0.8898], ["O", 0.514, 0.7213, 0.3015], ["O", 0.7862, 0.8937, 0.3573], ["O", 0.6563, 0.6537, 0.7342], ["In", 0.5184, 0.4593, 0.7134], ["La", 0.3952, 0.7228, 0.6227], ["O", 0.1921, 0.6727, 0.8288], ["O", 0.3902, 0.9281, 0.3239], ["O", 0.6949, 0.2373, 0.8268], ["O", 0.012, 0.6138, 0.5281], ["O", 0.6092, 0.9737, 0.8558], ["In", 0.908, 0.2328, 0.5862], ["La", 0.1743, 0.1937, 0.4113], ["O", 0.739, 0.9092, 0.2382], ["In", 0.9253, 0.2464, 0.4523], ["O", 0.3531, 0.5841, 0.7848], ["O", 0.4778, 0.0211, 0.7847], ["O", 0.587, 0.3221, 0.5028], ["O", 0.8538, 0.5834, 0.819], ["In", 0.0029, 0.4258, 0.3427], ["In", 0.1697, 0.0477, 0.2795], ["O", 0.2731, 0.5048, 0.5846], ["O", 0.8864, 0.0743, 0.8923], ["O", 0.3455, 0.1628, 0.4466], ["O", 0.652, 0.3759, 0.7578], ["O", 0.9515, 0.6959, 0.6462], ["In", 0.6967, 0.757, 0.2927], ["In", 0.0438, 0.7286, 0.8108], ["In", 0.2841, 0.5768, 0.8609], ["O", 0.7608, 0.8552, 0.4885], ["O", 0.3788, 0.7738, 0.7172], ["O", 0.8958, 0.8982, 0.6849], ["O", 0.6694, 0.0457, 0.2991], ["O", 0.547, 0.0901, 0.4055], ["O", 0.1589, 0.3003, 0.7316], ["O", 0.8846, 0.8174, 0.2814], ["In", 0.1192, 0.5315, 0.5546], ["O", 0.6439, 0.4711, 0.6575], ["O", 0.0756, 0.683, 0.7345], ["O", 0.8181, 0.5978, 0.4592], ["O", 0.1216, 0.2539, 0.6158], ["In", 0.4112, 0.9613, 0.7108], ["O", 0.8989, 0.0465, 0.5672], ["In", 0.5126, 0.7107, 0.7411], ["La", 0.8834, 0.0907, 0.2964], ["O", 0.6592, 0.9017, 0.7396], ["In", 0.8485, 0.918, 0.7615], ["O", 0.7928, 0.5411, 0.2634], ["In", 0.4979, 0.2084, 0.7833], ["O", 0.0685, 0.5693, 0.4015], ["O", 0.0308, 0.9188, 0.437], ["O", 0.9215, 0.2953, 0.2783], ["In", 0.5204, 0.3678, 0.5905], ["La", 0.2089, 0.7394, 0.334], ["O", 0.4587, 0.0371, 0.5194], ["In", 0.833, 0.3997, 0.2608], ["O", 0.6935, 0.1481, 0.7145], ["In", 0.2482, 0.4092, 0.663], ["O", 0.8143, 0.38, 0.3486], ["O", 0.8076, 0.2942, 0.4913], ["O", 0.6124, 0.6087, 0.884], ["O", 0.6576, 0.8424, 0.6256], ["In", 0.1975, 0.3029, 0.5417], ["O", 0.3785, 0.337, 0.6598], ["O", 0.8055, 0.1463, 0.388], ["In", 0.7448, 0.964, 0.4249], ["O", 0.068, 0.3363, 0.3933], ["O", 0.435, 0.5825, 0.6772], ["O", 0.4851, 0.9473, 0.64], ["O", 0.968, 0.3546, 0.8015], ["O", 0.8803, 0.1035, 0.7783], ["La", 0.6614, 0.8424, 0.8884], ["O", 0.3891, 0.1592, 0.5934], ["In", 0.5316, 0.1038, 0.5944], ["In", 0.968, 0.9705, 0.5059], ["O", 0.0385, 0.3323, 0.5237], ["In", 0.2793, 0.334, 0.7957], ["O", 0.709, 0.097, 0.5909], ["In", 0.1951, 0.511, 0.4302], ["O", 0.3233, 0.1955, 0.76], ["La", 0.7476, 0.7009, 0.6372], ["O", 0.0564, 0.0732, 0.3385], ["O", 0.1825, 0.8885, 0.8466], ["In", 0.3002, 0.0779, 0.5215], ["In", 0.9661, 0.7048, 0.2733], ["La", 0.3815, 0.8997, 0.8591], ["In", 0.1888, 0.0314, 0.8013], ["O", 0.3068, 0.1369, 0.3394], ["In", 0.4786, 0.3664, 0.4511], ["O", 0.0343, 0.5671, 0.2841], ["In", 0.3073, 0.1421, 0.6734], ["In", 0.6848, 0.6013, 0.8105], ["O", 0.1453, 0.8665, 0.2747], ["O", 0.6207, 0.5857, 0.336], ["La", 0.7994, 0.4554, 0.5371], ["O", 0.2431, 0.9614, 0.7237], ["O", 0.5766, 0.3497, 0.3859], ["O", 0.6708, 0.5641, 0.5632], ["O", 0.2655, 0.8588, 0.4165], ["O", 0.5519, 0.8237, 0.4058], ["In", 0.4778, 0.6103, 0.3759], ["O", 0.1722, 0.6837, 0.6139], ["In", 0.8318, 0.4123, 0.7904], ["O", 0.2615, 0.4033, 0.4692], ["H", 0.9612, 0.9546, 0.2375], ["H", 0.669, 0.9248, 0.2389], ["H", 0.2496, 0.2538, 0.226], ["H", 0.5873, 0.1826, 0.2572], ["H", 0.5362, 0.531, 0.8914], ["H", 0.6931, 0.2205, 0.8634], ["H", 0.3948, 0.1829, 0.8805], ["H", 0.947, 0.0518, 0.9046]]}, "definitions": "The barrier for holes is the channel's valence edge less the insulator's, and that for electrons is the insulator's conduction edge less the channel's. By our own rule, the glass's valence edge passes over one filled level for every 20 anions, which in oxides usually puts it 0.2 to 0.7 eV under the highest, and with nitrogen can put it further. Its conduction edge passes over up to as many empty levels that are spread over fewer than ten atoms.", "run_times": ["r²SCAN and HSE06 on the channel in our DFT code, 2 runs (3 to 12 atoms): 17 to 235 s each on 16 vCPUs (AMD EPYC, Intel Xeon).", "melt, quench and vibrations of the glass with PET-MAD, 6 runs (110 atoms): 834 to 1,153 s each on 4 vCPUs (Intel Xeon).", "r²SCAN relaxation of the glass in our DFT code, 6 runs (110 atoms): 163 to 472 s each on 16 vCPUs (AMD EPYC, Intel Xeon).", "levels of the glass in our DFT code, once with HSE06 and twice with dielectric-dependent PBE0, 6 runs (110 atoms): 335 to 518 s each on 16 vCPUs (AMD EPYC).", "melt and quench of the film with PET-MAD, 16 runs (162 atoms): 1,438 to 3,337 s each on 4 vCPUs (AMD EPYC, Intel Xeon).", "relaxation of the sheet on the film with PET-MAD and D3, 16 runs (198 atoms): 345 to 1,039 s each on 4 vCPUs (AMD EPYC, Intel Xeon).", "r²SCAN+rVV10 relaxation of the stack in our DFT code, 16 runs (198 atoms): 108 to 291 s each on 16 vCPUs (AMD EPYC, Intel Xeon)."]}